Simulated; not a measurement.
{"formula": "FeV2O6", "space_group": "P4_2nm", "property": "effective masses", "method": {"name": "r²SCAN+U without spin–orbit coupling or phonons, as the bare bands' conductivity masses, averaged over each edge's carriers at 300 K", "program": "The DFT code and BoltzTraP2 26.3.1"}, "notes": ["A carrier's mass is the harmonic mean over directions.", "The distance to the next band is the least at one k-point, among the states within 0.1 eV of the edge.", "The moments are held in their order, which a real crystal may have lost at 300 K. Another order, even of nearly the same energy, can halve or double a heavy mass.", "Values are capped at 50 mₑ. A heavier mass is only rough, and the interpolation's noise can make it far too light.", "These masses can depend strongly on the U, and with the same U two codes differed by a quarter in one of our tests. Real carriers in such a crystal may hop as small polarons, which are left out.", "The remaining notes are on the crystal's structure and ground state.", "In our tests on oxides, the gap in r²SCAN with a U missed measured ones by 0.5 eV on average, and was about as often too wide as too narrow.", "r²SCAN+U can choose the wrong magnetic order, or give one to a crystal that really has none.", "With a U, an order of the d orbitals can distort a crystal far more than it really does."], "caution": "Some of these results are doubtful; see the notes after them.", "structure": {"cell": {"a": 4.504, "c": 8.801}, "sites": [["Fe", "2a", 0, 0, 0], ["V", "2a", 0, 0, 0.3315], ["V", "2a", 0, 0, 0.6578], ["O", "4c", 0.1918, 0.1918, 0.5099], ["O", "4c", 0.206, 0.206, 0.829], ["O", "4c", 0.2081, 0.2081, 0.1737]], "relaxed_in": "r²SCAN+U (U = 2.5 eV on Fe and 1 eV on V)", "starting_structure": "a guess, made by putting other elements into another crystal's structure, and relaxing or resizing it with learned potentials"}, "values": {"electron_mass_mₑ": 3.3, "electron_masses_by_direction_mₑ": {"in the ab plane": 2.7, "along c": 5.8}, "electron_density_of_states_mass_mₑ": 5.9, "effective_density_of_conduction_states_at_300_K_per_cm3": 3.6e+20, "distance_to_the_next_conduction_band_of_its_spin_eV": 0.0, "hole_mass_mₑ": 9.7, "hole_masses_by_direction_mₑ": {"in the ab plane": 6.8, "along c": "over 50"}, "hole_density_of_states_mass_mₑ": 18, "effective_density_of_valence_states_at_300_K_per_cm3": 1.9e+21, "distance_to_the_next_valence_band_of_its_spin_eV": 0.0}, "ground_state": {"method": "r²SCAN+U", "program": "dft", "energy_above_hull_meV_per_atom": 60, "magnetic_order": "antiferromagnetic"}, "notes_on_the_results": {"notes": ["Holes: 6.78 mₑ in the ab plane and 74 along c, with a harmonic mean of 9.72. Their density-of-states mass, with all bands and valleys, is 17.6 mₑ. At the edge's own wavevector, the next band of its spin lies 0.21 eV lower. Among the states within 0.1 eV of the edge, that vertical distance falls to zero.", "The gap of these bands, 0.95 eV, is well under HSE06's, 2.18, but HSE06 can overstate the gaps of such compounds, so either may be the nearer.", "The magnetic cell is twice as large as the crystal's primitive cell. That folds the bands, so the next band can be the same one, brought from another wavevector.", "The remaining notes are on the crystal's structure and ground state.", "The crystal's relaxation began in space group P4_2/mnm with 18 atoms in the primitive cell, and didn't keep that symmetry.", "Another structure of this formula, one from the Materials Project in space group C2/c, lies 44 meV per atom below the crystal."], "on_the_method": {"known_error": "We have no test on magnets or on bands as narrow as its electrons' and holes', whose masses depend strongly on the functional and the U, and whose real carriers often hop as small polarons."}}, "run_times": {"this_property": ["r²SCAN+U single point with band energies, 7 runs (36 atoms, 147 k-points, spin-polarised): from 29 s (bands at 1 k-point) to 5.5 min (bands at 320 k-points) on 16 vCPUs (Intel Xeon), summing to 18 min.", "BoltzTraP2, band interpolation and Boltzmann transport (36 atoms, 22 bands, 382 irreducible k-points): 13 s on 4 vCPUs (AMD EPYC).", "Together these used 4.8 vCPU-hours."]}}